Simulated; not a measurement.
{"formula": "Rh2CuIn", "space_group": "P4/mmm", "property": "orbital make-up of the electronic states", "method": {"name": "r²SCAN, with Löwdin's projections of the states", "program": "our DFT code", "known_error": "In our tests on 61 crystals, our DFT code and VASP agreed within 0.05 eV on a centre and 1 point on a share nine times in ten, but another choice of orbitals often changes a share by 10 to 60% of itself, and typically moves a centre by 0.1 eV, or by 0.3 for an early metal's d and 0.7 for a metal's p."}, "notes": ["Our DFT code projects the states on free atoms' orbitals, made orthogonal by Löwdin's method, and our own script averages over energy, so counts and shares are approximate.", "A shell's centre is the mean energy of the middle 80% of its filled states, over all its element's atoms, and its marks are the means around their 10% and 90% points. Its count includes its share of the bonds, so a formally empty shell has one too.", "Energies are from the Fermi level, and states are counted down to −12 eV, or −17 for In 5s and In 5p. A shell may have gaps between its marks, so its centre is a mean and needn't be a level. Weight in a distant band can pull a mark far out, and the centre too.", "Densities of states are of both spins, and are converged to about 5%, except beside narrow peaks and in dips. Those at the Fermi level are averaged over about 0.1 eV, so beside a steep edge they take in its tail.", "The rest of the states lies in shells that aren't named, such as most elements' outer s, or in no orbital, as between the atoms. Most metals' empty p shells aren't projected on, so their neighbours' counts and shares take in part of that weight.", "These states are calculated without spin–orbit coupling, which would split In 5p."], "values": {"filled_shells": {"Rh 4d": {"electrons_per_atom": 8.5, "centre_eV": -2.06, "lower_mark_eV": -4.2, "upper_mark_eV": -0.4}, "Cu 3d": {"electrons_per_atom": 9.7, "centre_eV": -2.25, "lower_mark_eV": -3.7, "upper_mark_eV": -0.7}, "In 5s": {"electrons_per_atom": 1.0, "centre_eV": -6.49, "lower_mark_eV": -8.8, "upper_mark_eV": -2.9}, "In 5p": {"electrons_per_atom": 2.1, "centre_eV": -3.78, "lower_mark_eV": -7.1, "upper_mark_eV": -1.1}}, "states_at_the_fermi_level_per_eV_per_atom": 0.8, "mean_states_per_eV_per_atom_in_ranges_from_the_fermi_level": {"−1.5 to 0 eV": 1.7, "−0.3 to 0 eV": 1.53, "0 to 0.3 eV": 0.59, "0 to 1.5 eV": 0.34}, "shares_at_the_fermi_level_percent": {"Rh 4d": 72, "Cu 3d": 18, "In 5p": 5, "In 5s": 1, "the rest": 5}, "states_at_the_fermi_level_per_eV_per_atom_of_its_element": {"Rh 4d": 1.16, "Cu 3d": 0.58, "In 5s": 0.017, "In 5p": 0.15}}, "structure": {"cell": {"a": 3.12, "c": 5.99}, "sites": [["Rh", "2g", 0, 0, 0.2296], ["Cu", "1c", 0.5, 0.5, 0], ["In", "1d", 0.5, 0.5, 0.5]], "relaxed_in": "r²SCAN", "starting_structure": "a calculated one from the Alexandria database"}, "ground_state": {"method": "r²SCAN", "program": "our DFT code", "energy_above_hull_meV_per_atom": 75, "magnetic_order": "none"}, "notes_on_the_results": {"notes": ["Within 1.5 eV of the Fermi level the density of states, per eV and atom and averaged over about 0.1 eV, is highest (2.64) at −1.10 eV. It stays above half of that from −1.93 to −0.83 eV, which reaches beyond those 1.5 eV. Within 1.5 eV of the Fermi level it is lowest (0.19) at +0.70 eV.", "The remaining notes are on the crystal's structure and ground state.", "Another structure of this formula, one built by analogy with a form of Rh₂CuGa, in space group Fm-3m, lies 21 meV per atom below the crystal."]}, "run_times": {"this_property": ["Our DFT code, r²SCAN single point with density of states (4 atoms, 726 k-points, 4,851-point k-mesh for the density of states): 28 s on 4 vCPUs (Intel Xeon)."]}}